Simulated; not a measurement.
{"formula": "Ba2RhPt", "space_group": "R3m", "property": "orbital make-up of the electronic states", "method": {"name": "r²SCAN+rVV10, with Löwdin's projections of the states", "program": "our DFT code", "known_error": "In our tests on 61 crystals, our DFT code and VASP agreed within 0.05 eV on a centre and 1 point on a share nine times in ten, but another choice of orbitals often changes a share by 10 to 60% of itself, and typically moves a centre by 0.1 eV, or by 0.3 for an early metal's d and 0.7 for a metal's p."}, "notes": ["Our DFT code projects the states on free atoms' orbitals, made orthogonal by Löwdin's method, and our own script averages over energy, so counts and shares are approximate.", "A shell's centre is the mean energy of the middle 80% of its filled states, over all its element's atoms, and its marks are the means around their 10% and 90% points. Its count includes its share of the bonds, so a formally empty shell has one too.", "Energies are from the Fermi level, and states are counted down to −12 eV, or −17 for Ba 5p. A shell may have gaps between its marks, so its centre is a mean and needn't be a level. Weight in a distant band can pull a mark far out, and the centre too.", "Densities of states are of both spins, and are converged to about 5%, except beside narrow peaks and in dips. Those at the Fermi level are averaged over about 0.1 eV, so beside a steep edge they take in its tail.", "The rest of the states lies in shells that aren't named, such as most elements' outer s, or in no orbital, as between the atoms. Most metals' empty p shells aren't projected on, so their neighbours' counts and shares take in part of that weight.", "The empty d shell of Ba is projected on for the shares, and not for the counts.", "The d shell of Ba is wide enough to take in part of the neighbours' states, so its weight at the Fermi level can be too high.", "These states are calculated without spin–orbit coupling, which would split Ba 5p and Pt 5d.", "The remaining notes are on the crystal's structure and ground state.", "r²SCAN+rVV10 can give a metal moments that are too large, or that the real one lacks, and can choose the wrong order."], "caution": "The crystal's structure or ground state is in some doubt; see the notes after the results.", "structure": {"cell": {"a": 4.457, "c": 25.316}, "sites": [["Ba", "3a", 0, 0, 0], ["Ba", "3a", 0, 0, 0.1595], ["Rh", "3a", 0, 0, 0.413], ["Pt", "3a", 0, 0, 0.7465]], "relaxed_in": "r²SCAN+rVV10", "starting_structure": "a calculated one from the Alexandria database"}, "values": {"filled_shells": {"Ba 5p": {"electrons_per_atom": 6.0, "centre_eV": -13.79, "lower_mark_eV": -14.0, "upper_mark_eV": -13.6}, "Rh 4d": {"electrons_per_atom": 8.7, "centre_eV": -1.86, "lower_mark_eV": -4.0, "upper_mark_eV": -0.6}, "Pt 5d": {"electrons_per_atom": 9.2, "centre_eV": -3.12, "lower_mark_eV": -4.2, "upper_mark_eV": -1.0}}, "states_at_the_fermi_level_per_eV_per_atom": 0.3, "mean_states_per_eV_per_atom_in_ranges_from_the_fermi_level": {"−1.5 to 0 eV": 1.22, "−0.3 to 0 eV": 0.3, "0 to 0.3 eV": 0.32, "0 to 1.5 eV": 0.79}, "shares_at_the_fermi_level_percent": {"Ba 5d": 45, "Rh 4d": 13, "Pt 5d": 6, "the rest": 35}, "states_at_the_fermi_level_per_eV_per_atom_of_its_element": {"Ba 5d": 0.27, "Rh 4d": 0.16, "Pt 5d": 0.078}}, "ground_state": {"method": "r²SCAN+rVV10", "program": "our DFT code", "energy_above_hull_meV_per_atom": 22, "magnetic_order": "ferromagnetic", "kind_of_order_is_decided_in_this_method": false}, "notes_on_the_results": {"notes": ["Within 1.5 eV of the Fermi level the density of states, per eV and atom and averaged over about 0.1 eV, is highest (3.31) at the lower end of that range. Within 1.5 eV of the Fermi level it is lowest (0.29) at −0.15 eV.", "The remaining notes are on the crystal's structure and ground state.", "The crystal's relaxation began in space group Cm with 4 atoms in the primitive cell, and ended within 0.03 Å of the higher symmetry of space group R3m.", "The magnetic order is undecided, since no order with opposed spins was tried."]}, "run_times": {"this_property": ["Our DFT code, r²SCAN+rVV10 single point with density of states, 2 runs (4 atoms, 10×10×10 k-mesh, 18×18×18 k-mesh for the density of states, spin-polarised): 3.4 to 3.5 min each on 16 vCPUs (AMD EPYC).", "Of these, the runs added for the analysis of the shells (methods run: r²SCAN+rVV10) used 54 vCPU-minutes.", "Of these, the runs added for the analysis of the Fermi level (methods run: r²SCAN+rVV10) used 56 vCPU-minutes.", "A calculation may also rest on runs that weren't added for it."]}}